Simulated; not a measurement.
{"fragment": "Ni(PF3)", "formula": "NiPF3", "covered_by": "SiCl*, 9 in the cell, or 8.6 a nm²", "face": "δ-Ni₂Si(100)", "about": "Part of a network of reactions for the thermal atomic layer deposition of Ni2Si on itself. The slab was cut from the crystal at rev-vdW-DF2's lattice (a = 5.016, b = 3.715, c = 7.040 Å), and is 6.9 Å thick, with its lowest 44% of atoms held and Ni outermost. In rev-vdW-DF2 it had the lowest surface energy, by only 1 to 3%, of 57 endings of 9 low-index faces that aren't polar, each in its smallest cell, at chemical potentials midway between those of the film's equilibria with its two neighbouring solids. In rev-vdW-DF2's tests of this slab with Cl, CO and an adatom, a finer k-mesh than the energies' moved an energy of adsorption by up to 0.007 eV (0.5%), a wider cell (where the site was the same) by 0.009 eV (0.7%), and more held layers by 0.07 eV (5.0%), where the percentages are of those energies' mean size. The film is taken to be this form of the crystal, though it may grow in another, or be amorphous.", "method": "Plane-wave PAW DFT in our DFT code. rev-vdW-DF2 made the structures and vibrations, from starts that learned potentials proposed, and r²SCAN+rVV10, optB88-vdW and RPBE are single points on those structures. optB88-vdW is close kin to rev-vdW-DF2, so their agreement shows little. RPBE has no dispersion, so it binds large fragments too weakly, to the slab and to each other. A star marks what is adsorbed. Energies are electronic, with no zero-point energy unless they say so. PET-MAD ran with D3 dispersion. The slab is Ni48Si24, with its lowest 32 atoms held, in a cell of 1.05 nm² by 25 Å, with a dipole correction. Its k-mesh is 2×2 shifted for structures and 3×3 for energies, which are extrapolated from a Gaussian smearing of 0.2 eV. Each energy had a search for lower electronic states. rev-vdW-DF2's also tested for a magnet, and the other methods have spin only where it found one. In a bond or a structure the slab's atoms are marked (s) and the layer's (l), and z is from the slab's highest atom under the layer alone. Atoms count as bonded within 1.22 times the sum of their covalent radii plus 0.1 Å, and hollows of different stacking aren't told apart. Wavenumbers are with the slab held still, so by the reduced mass the stretch of a bond to one of its atoms is too low, by up to about half where that atom is much the lighter. The layer is held still too, so the stretch of a heavy atom's bond to one of its light atoms can be several times too low. The layer's copies are spectators, and whatever the equation names is added to them. Every structure has that same count, which stay whole on the slab but are arranged anew, and its energy is taken against the layer alone, as its own search arranged it, which needn't be the lowest way. What is added can squeeze the spectators into the rest of a small cell, which can cost more than on a wide face at this coverage. Only a metal atom that is added, bare or in a complex, may bond to spectators, and not if one of its ligands is their like. Any other bond to one counts as another species, and so as another step. Whether such a layer would form, or last at a process's temperature, isn't tested here.", "the_layer_alone_in_rev-vdW-DF2": {"copies_by_their_bonds": {"Si to 2 Ni": 5, "Si to 3 Ni": 2, "Si to 3 Ni and 1 Si": 1, "Si to 4 Ni and 3 Si": 1}, "contacts_of_bonding_length_between_copies": {"Cl–Si": 1, "Si–Si": 6}}, "known_errors": ["Against 9 binding energies of H, O and small molecules on Ru, Rh and Ir, derived from measurements, the mean absolute error was 0.33 eV (29% of the mean size) in rev-vdW-DF2, 0.49 (43%) in r²SCAN+rVV10, 0.33 (29%) in optB88-vdW and 0.29 (25%) in RPBE. In rev-vdW-DF2, all of them were too strong. RPBE's error is mostly that of NH₃ and two alkanes, which it binds too weakly or not at all. In rev-vdW-DF2, 7 differences between them of over 0.2 eV (0.61 on average) were 25% off, and 100% had the right sign. So rev-vdW-DF2 missed our pass mark (0.2 eV and 25%, with differences under 50% off and 85% right in sign). Trends between faces are barely tested. No measured case had a halogen, a precursor or a large ligand, or was on Mo or a compound.", "In all 26 whole reactions that were checked against tabulated enthalpies (of metal halides, carbonyls and RuO₄), all four methods put the way from the gaseous precursor to the film too far uphill, by a mean 1.6 to 1.9 eV a molecule (47% to 57% of the mean size). Their spread doesn't show this error, and how it's shared among the steps is unknown.", "That check is of clean faces. Among spectators only two values were checked, water's binding among O on Ru and CO's barrier to burning among O on Rh (with 0.44 of a layer, against the measured 0.5), and the mean absolute error was 0.18 eV (20% of the mean size) in rev-vdW-DF2, 0.33 (37%) in r²SCAN+rVV10, 0.18 (21%) in optB88-vdW and 0.27 (30%) in RPBE. These are too few for a pass.", "A lower arrangement may exist. A fragment that is no step's reactant has seldom had such a start.", "Of 161 random states and tops on covered faces, a search twice as long from another seed found one lower by over 0.1 eV for 29 (18%), by 1.12 eV at most, and only a higher one for 25. It found one for 1 of the 2 that had none.", "In 14 random cases with no spin in the narrower cells, VASP's r²SCAN+rVV10 gave the saddles' heights over their two ends within 0.008 eV of this program's on average (1.0% of their mean size), and 0.04 eV at worst."], "search": "The learned potential PET-MAD relaxed 64 starts, and then 32 changes to the lowest. Some were set aside, as a spectator broke up (26 starts); it bonded to a spectator (3 starts). Another learned potential relaxed the lowest again. DFT relaxed 4 of the proposed structures.", "reaction": "Ni(solid) + 3 HF(g) + PH3(g) → Ni(PF3)* + 3 H2(g)", "its_energy_eV": {"covered": {"rev-vdW-DF2": -1.59, "r²SCAN+rVV10": -1.7, "optB88-vdW": -1.72, "RPBE": -0.3, "range": "1.42 eV, 107% of their mean size (0.13 eV without RPBE)", "signs": "agree"}, "clean": {"rev-vdW-DF2": -2.98, "r²SCAN+rVV10": -3.18, "optB88-vdW": -3.15, "RPBE": -2.25}}, "rise_from_the_clean_face_eV": {"rev-vdW-DF2": 1.39, "r²SCAN+rVV10": 1.48, "optB88-vdW": 1.42, "RPBE": 1.96, "range": "0.57 eV, 36% of their mean size (0.09 eV without RPBE)", "signs": "agree"}, "in_rev-vdW-DF2": {"bonded": "Ni to 1 Ni; Ni to a spectator's Si (×2); Ni to a spectator's Cl", "bonded_on_the_clean_face": "Ni to 4 Ni and 3 Si", "bonds_to_the_slab_Å": {"Ni1–Ni(s)": [2.56]}, "own_bonds_Å": {"Ni1–P3": 2.18, "F2–P3": 1.57, "P3–F4": 1.57, "P3–F5": 1.57}, "bader_charge_e": 0.05, "bader_charges_e": {"Ni1": -0.01, "F2": -0.79, "P3": 2.43, "F4": -0.79, "F5": -0.79}, "work_function_eV": {"the_layer_alone": 5.38, "with_it": 5.42}, "wavenumbers_cm-1": "50 70 89 100 132 172 185 225 239 336 369 480 818 829 855", "to_the_nearest_spectators_Å": ["Ni1–Si(l) 2.28", "Ni1–Si(l) 2.31", "Ni1–Cl(l) 2.33"], "structure_Å": "Ni1 0.00 0.00 1.87; F2 0.24 -1.56 4.74; P3 0.37 -0.17 4.01; F4 1.76 0.32 4.57; F5 -0.51 0.68 5.01; Ni(s) -1.60 -0.31 -0.10; Si(l) 1.76 -1.32 1.28; Si(l) -0.59 -2.02 0.92; Cl(l) -0.31 2.28 2.26"}, "run_times": ["a search for a fragment's layers with the learned potential PET-MAD (100 atoms): 3,895 s on 16 vCPUs (AMD EPYC).", "anneals by molecular dynamics, and relaxations with a learned potential, and not DFT (90 atoms): 187 s on one shared H100.", "relaxations with a learned potential, and not DFT, 2 runs (90 to 95 atoms): 1 to 2 s each on one shared H100.", "rev-vdW-DF2 relaxation of a slab in our DFT code, 9 runs (90 to 95 atoms): 80 to 442 s each on 16 vCPUs (AMD EPYC, Intel Xeon).", "rev-vdW-DF2 single point on a slab in our DFT code, with a search for lower electronic states, 3 runs (90 to 95 atoms): 52 to 474 s each on 16 vCPUs (AMD EPYC, Intel Xeon).", "a search for a fragment's poses with the learned potential PET-MAD (77 atoms): 600 s on 16 vCPUs (AMD EPYC).", "a search for a fragment's poses among spectators with the learned potential PET-MAD (95 atoms): 606 s on 16 vCPUs (AMD EPYC).", "r²SCAN+rVV10 single point on a slab in our DFT code, with a search for lower electronic states, 2 runs (90 to 95 atoms): 219 s each on 16 vCPUs (AMD EPYC).", "optB88-vdW single point on a slab in our DFT code, with a search for lower electronic states, 2 runs (90 to 95 atoms): 81 to 120 s each on 16 vCPUs (AMD EPYC, Intel Xeon).", "RPBE single point on a slab in our DFT code, with a search for lower electronic states, 2 runs (90 to 95 atoms): 50 to 57 s each on 16 vCPUs (AMD EPYC).", "rev-vdW-DF2 force constants of an adsorbate by finite differences in our DFT code (95 atoms): 1,509 s on 16 vCPUs (Intel Xeon)."]}